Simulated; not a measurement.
{"material": "amorphous Si₆₄Mg₃₆ oxynitride with 34% N", "family": "silicate glasses and oxynitrides", "design": {"base": "Si", "second": "Mg", "second_percent": 36, "third": null, "third_percent": 0, "fourth": null, "fourth_percent": 0, "nitrogen": 34}, "nominal_atomic_percent": {"Mg": 14.99, "N": 19.84, "O": 38.52, "Si": 26.65}, "method": "One cell of this glass, which learned potentials quenched from the melt and DFT then relaxed. One cell's values scatter about the glass's. Springs kept the hot anions from pairing. So fast a quench leaves more disorder than a real glass has, and the composition may really crystallise or unmix. VASP then calculated the cells in r²SCAN+rVV10 at one k-point, without spin. A cell counts as relaxed if no force is over 0.15 eV/Å. A learned potential proposes how the ions follow a strain or a field, and directions in which it slides are pinned. That can leave one cell's modulus a fifth too high. The moduli are Voigt's averages, an upper bound. Neighbours are counted within 1.32 times the cation's usual distance to its three nearest anions, and their means are over the cations. The mean bond length averages each kind of bond's median. The formation energy is from the elements' crystals and molecules, whose runs had their own cutoff and k-meshes, with no correction. The electrons' responses are plain r²SCAN's. The spectrum is of independent electrons on a finer mesh, with the empty bands raised by HSE06's shift. Tauc's line is fitted where α is 30,000 to 200,000 per cm, and no gap is given where it ends well below the cells' lowest transitions. The index is at 633 nm, from ε∞ in a finite field, with that spectrum's dispersion.", "check_against_measurements": {"summary": "Against measurements on dense films and bulk glasses of oxides and oxynitrides, this method's mean error, and its root-mean-square error in a change, were: density 1% low and 5% (45 cases); Young's modulus 18% low and 21% (29 cases); index 1% high and 3% (34 cases); dielectric constant κ 3% low and 37% (76 cases); Tauc gap 13% low and 23% (31 cases, and 1 with no value). Over amorphous materials of all sorts, they were 1% high and 2% for 50 bond lengths, and 1% high and 13% for 53 coordination numbers. No formation energy or thermal conductivity was compared.", "properties": {"density": {"bar": "met", "least_change_taken_as_resolved": "12%"}, "Young's modulus": {"bar": "missed, with an error in a change of 21% (23% among films), against a bar of 11% and 64% for predicting no change", "least_change_taken_as_resolved": "26%"}, "refractive index": {"bar": "missed, with an error in a change of 4.1% among films, against a bar of 3.5% and 19% for predicting no change", "least_change_taken_as_resolved": "7%"}, "dielectric constant κ": {"bar": "missed, with an error in a change of 37% (45% among films), against a bar of 15% and 90% for predicting no change", "least_change_taken_as_resolved": "45%"}, "Tauc gap": {"bar": "missed, with an error in a change of 23%, against a bar of 9% and 39% for predicting no change", "least_change_taken_as_resolved": "26%"}, "mean bond length": {"bar": "missed, with an error in a change of 2.7% among films, against a bar of 2% and 22% for predicting no change", "least_change_taken_as_resolved": "4%"}, "mean coordination number": {"bar": "missed, with an error in a change of 13% (15% among films), against a bar of 10% and 69% for predicting no change", "least_change_taken_as_resolved": "17%"}}}, "atoms_in_the_cell": {"Mg": 15, "N": 20, "O": 39, "Si": 27}, "density_g_per_cm3": 2.789, "youngs_modulus_gpa": 130.379, "mean_coordination": 4.286, "mean_bond_length_angstrom": 1.836, "formation_energy_ev_per_atom": -2.305, "static_dielectric_constant": 7.733, "refractive_index": 1.716, "tauc_gap_ev": 5.486, "bulk_modulus_gpa": 97.07, "shear_modulus_gpa": 51.084, "electronic_dielectric_constant": 2.891, "hse06_gap_between_levels_at_gamma_ev": 4.736, "failures": [], "structure_from_the_learned_potential": {"cubic_cell_side_angstrom": 10.663, "positions_angstrom": {"Mg": [[3.864, 3.498, 9.941], [3.354, 5.015, 5.278], [6.343, 8.575, 3.951], [5.478, 0.44, 10.078], [2.712, 10.619, 1.014], [5.014, 7.333, 6.245], [1.305, 6.002, 0.023], [7.683, 2.317, 6.086], [3.467, 7.416, 2.549], [4.356, 1.458, 6.789], [5.787, 6.44, 10.62], [8.601, 6.967, 2.151], [8.42, 10.338, 3.943], [7.133, 1.519, 1.392], [9.676, 3.856, 1.867]], "N": [[5.729, 4.271, 0.134], [3.635, 9.677, 9.959], [0.685, 10.632, 0.921], [5.765, 2.238, 5.241], [9.467, 8.772, 5.143], [9.224, 8.748, 0.089], [9.583, 5.453, 3.279], [0.5, 9.821, 8.961], [2.928, 6.409, 6.599], [1.938, 3.796, 3.917], [2.286, 4.668, 9.138], [1.027, 1.856, 5.012], [0.173, 10.64, 6.734], [8.873, 8.438, 7.769], [8.725, 0.369, 1.926], [5.289, 4.87, 5.868], [0.057, 10.545, 3.711], [5.312, 1.601, 2.525], [1.571, 5.897, 2.073], [1.858, 8.727, 4.851]], "O": [[4.027, 7.273, 0.67], [1.2, 2.023, 8.535], [3.719, 5.721, 3.503], [10.111, 3.981, 5.48], [6.997, 6.024, 1.624], [6.683, 10.141, 0.555], [10.545, 4.617, 0.287], [7.109, 7.318, 9.597], [8.853, 6.218, 5.952], [8.936, 1.186, 5.237], [5.809, 4.253, 3.153], [5.184, 0.338, 8.164], [9.679, 6.468, 9.436], [6.519, 10.478, 4.175], [4.464, 8.231, 4.353], [10.396, 4.151, 8.32], [7.805, 3.379, 1.784], [1.79, 3.844, 6.671], [8.281, 4.191, 9.879], [0.703, 7.843, 7.087], [6.688, 3.72, 8.055], [3.375, 3.765, 1.648], [3.988, 0.224, 4.727], [2.639, 1.487, 2.538], [7.714, 4.032, 4.952], [1.444, 8.173, 0.277], [0.994, 6.287, 4.823], [6.902, 7.875, 5.7], [0.01, 7.87, 2.907], [2.664, 7.16, 9.162], [2.767, 0.224, 7.596], [4.256, 8.644, 7.379], [0.125, 2.204, 2.435], [4.736, 5.609, 8.38], [6.83, 1.919, 10.09], [4.231, 3.111, 7.875], [3.874, 1.687, 0.246], [7.75, 8.65, 2.505], [3.136, 9.42, 2.57]], "Si": [[1.202, 0.453, 8.04], [0.431, 6.305, 3.254], [1.28, 3.64, 8.25], [9.686, 4.85, 9.606], [10.481, 0.701, 5.262], [10.432, 9.129, 7.51], [6.049, 3.883, 4.708], [3.985, 9.895, 8.274], [8.06, 9.629, 1.166], [3.333, 9.431, 4.187], [3.974, 2.204, 1.787], [2.672, 4.811, 2.704], [10.373, 0.548, 2.112], [0.249, 9.367, 10.592], [3.062, 8.166, 10.357], [6.582, 4.453, 1.695], [0.196, 8.918, 4.188], [1.485, 2.194, 3.407], [3.088, 5.938, 8.219], [1.711, 7.356, 5.932], [9.038, 5.046, 4.872], [8.595, 7.762, 9.361], [5.416, 0.982, 4.095], [5.259, 4.298, 7.462], [0.958, 3.507, 5.345], [8.469, 7.825, 6.144], [6.85, 3.472, 9.737]]}}, "structure_relaxed_by_dft": {"cubic_cell_side_angstrom": 10.647, "positions_angstrom": {"Mg": [[3.858, 3.493, 9.933], [3.351, 4.994, 5.273], [6.33, 8.565, 3.937], [5.475, 0.436, 10.052], [2.715, 10.615, 1.007], [5.007, 7.319, 6.217], [1.323, 5.99, 0.024], [7.656, 2.307, 6.11], [3.474, 7.407, 2.54], [4.347, 1.461, 6.783], [5.779, 6.421, 10.609], [8.592, 6.953, 2.142], [8.405, 10.332, 3.931], [7.121, 1.51, 1.385], [9.667, 3.835, 1.864]], "N": [[5.726, 4.248, 0.139], [3.631, 9.662, 9.935], [0.688, 10.628, 0.914], [5.737, 2.241, 5.234], [9.433, 8.771, 5.122], [9.207, 8.738, 0.084], [9.571, 5.437, 3.28], [0.498, 9.803, 8.954], [2.924, 6.398, 6.59], [1.955, 3.787, 3.914], [2.284, 4.667, 9.135], [1.032, 1.854, 5.016], [0.167, 10.63, 6.734], [8.848, 8.435, 7.75], [8.713, 0.363, 1.915], [5.288, 4.872, 5.864], [0.06, 10.54, 3.704], [5.309, 1.592, 2.511], [1.574, 5.899, 2.075], [1.852, 8.714, 4.836]], "O": [[4.02, 7.243, 0.658], [1.206, 2.02, 8.536], [3.721, 5.72, 3.505], [10.104, 3.976, 5.49], [6.99, 6.012, 1.618], [6.66, 10.117, 0.56], [10.529, 4.622, 0.294], [7.088, 7.306, 9.579], [8.837, 6.209, 5.948], [8.914, 1.197, 5.228], [5.805, 4.259, 3.152], [5.189, 0.329, 8.138], [9.658, 6.465, 9.412], [6.506, 10.462, 4.175], [4.452, 8.216, 4.34], [10.381, 4.14, 8.307], [7.8, 3.361, 1.786], [1.802, 3.839, 6.667], [8.271, 4.182, 9.858], [0.694, 7.836, 7.071], [6.681, 3.705, 8.037], [3.367, 3.762, 1.637], [3.974, 0.229, 4.716], [2.637, 1.481, 2.532], [7.705, 4.02, 4.952], [1.444, 8.161, 0.292], [0.99, 6.279, 4.817], [6.882, 7.853, 5.681], [10.64, 7.86, 2.894], [2.641, 7.152, 9.148], [2.767, 0.229, 7.581], [4.243, 8.625, 7.353], [0.127, 2.206, 2.435], [4.73, 5.603, 8.379], [6.831, 1.903, 10.07], [4.225, 3.105, 7.873], [3.863, 1.681, 0.238], [7.734, 8.629, 2.499], [3.138, 9.407, 2.553]], "Si": [[1.201, 0.449, 8.036], [0.428, 6.297, 3.25], [1.285, 3.635, 8.245], [9.673, 4.849, 9.59], [10.459, 0.707, 5.262], [10.411, 9.121, 7.505], [6.04, 3.88, 4.706], [3.983, 9.877, 8.254], [8.044, 9.609, 1.161], [3.32, 9.419, 4.176], [3.969, 2.202, 1.781], [2.676, 4.812, 2.699], [10.358, 0.552, 2.105], [0.25, 9.353, 10.585], [3.055, 8.156, 10.339], [6.576, 4.437, 1.693], [0.189, 8.909, 4.179], [1.486, 2.184, 3.411], [3.084, 5.934, 8.209], [1.711, 7.347, 5.923], [9.027, 5.03, 4.872], [8.575, 7.759, 9.342], [5.404, 0.985, 4.085], [5.252, 4.296, 7.454], [0.966, 3.505, 5.341], [8.45, 7.817, 6.129], [6.844, 3.46, 9.72]]}}, "run_times": ["melt and quench on the learned potential PET-MAD-S 1.6 (with VASP's single points, to correct its pressure), 6 runs (98 to 101 atoms): 3,503 to 6,251 s each on 4 vCPUs (Intel Xeon).", "r²SCAN+rVV10 relaxation in VASP, 6 runs (98 to 101 atoms): 179 to 387 s each on 16 vCPUs (AMD EPYC, Intel Xeon).", "r²SCAN response to a field in VASP, 4 runs (101 atoms): 445 to 802 s each on 16 vCPUs (AMD EPYC, Intel Xeon).", "r²SCAN+rVV10 force constants in VASP, 4 runs (101 atoms): 431 to 653 s each on 16 vCPUs (AMD EPYC).", "r²SCAN+rVV10 elastic constants in VASP, 6 runs (98 to 101 atoms): 452 to 756 s each on 16 vCPUs (AMD EPYC, Intel Xeon).", "HSE06 levels in VASP, 4 runs (101 atoms): 71 to 135 s each on 16 vCPUs (AMD EPYC, Intel Xeon).", "r²SCAN optical spectrum in VASP, 4 runs (101 atoms): 410 to 621 s each on 16 vCPUs (AMD EPYC, Intel Xeon)."]}